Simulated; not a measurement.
{"formula": "Y2Pt4Al3Ge", "space_group": "P-4m2", "property": "orbital make-up of the electronic states", "method": {"name": "r²SCAN, with Löwdin's projections of the states", "program": "our DFT code", "known_error": "In our tests on 61 crystals, our DFT code and VASP agreed within 0.05 eV on a centre and 1 point on a share nine times in ten, but another choice of orbitals often changes a share by 10 to 60% of itself, and typically moves a centre by 0.1 eV, or by 0.3 for an early metal's d and 0.7 for a metal's p."}, "notes": ["Our DFT code projects the states on free atoms' orbitals, made orthogonal by Löwdin's method, and our own script averages over energy, so counts and shares are approximate.", "A shell's centre is the mean energy of the middle 80% of its filled states, over all its element's atoms, and its marks are the means around their 10% and 90% points. Its count includes its share of the bonds, so a formally empty shell has one too.", "Energies are from the Fermi level, and states are counted down to −12 eV, or −17 for Y 4d, Al 3p, Ge 4s and Ge 4p. A shell may have gaps between its marks, so its centre is a mean and needn't be a level. Weight in a distant band can pull a mark far out, and the centre too.", "Densities of states are of both spins, and are converged to about 5%, except beside narrow peaks and in dips. Those at the Fermi level are averaged over about 0.1 eV, so beside a steep edge they take in its tail.", "The rest of the states lies in shells that aren't named, such as most elements' outer s, or in no orbital, as between the atoms. Most metals' empty p shells aren't projected on, so their neighbours' counts and shares take in part of that weight.", "The d shell of Y is wide enough to take in part of the neighbours' states, so its weight in the filled states and at the Fermi level can be too high.", "These states are calculated without spin–orbit coupling, which would split Pt 5d."], "structure": {"cell": {"a": 4.15, "c": 10.535}, "sites": [["Y", "2g", 0, 0.5, 0.2558], ["Pt", "1a", 0, 0, 0], ["Pt", "1b", 0.5, 0.5, 0], ["Pt", "2g", 0, 0.5, 0.637], ["Al", "1c", 0.5, 0.5, 0.5], ["Al", "2g", 0, 0.5, 0.8677], ["Ge", "1d", 0, 0, 0.5]], "relaxed_in": "r²SCAN", "starting_structure": "a calculated one from the Alexandria database"}, "values": {"filled_shells": {"Y 4d": {"electrons_per_atom": 2.0, "centre_eV": -2.72, "lower_mark_eV": -6.7, "upper_mark_eV": -0.4}, "Pt 5d": {"electrons_per_atom": 9.0, "centre_eV": -4.15, "lower_mark_eV": -5.8, "upper_mark_eV": -2.5}, "Al 3p": {"electrons_per_atom": 2.2, "centre_eV": -3.66, "lower_mark_eV": -7.4, "upper_mark_eV": -0.6}, "Ge 4s": {"electrons_per_atom": 1.3, "centre_eV": -9.54, "lower_mark_eV": -11.3, "upper_mark_eV": -3.2}, "Ge 4p": {"electrons_per_atom": 2.9, "centre_eV": -4.06, "lower_mark_eV": -7.4, "upper_mark_eV": -0.7}}, "states_at_the_fermi_level_per_eV_per_atom": 0.33, "mean_states_per_eV_per_atom_in_ranges_from_the_fermi_level": {"−1.5 to 0 eV": 0.43, "−0.3 to 0 eV": 0.31, "0 to 0.3 eV": 0.44, "0 to 1.5 eV": 0.41}, "shares_at_the_fermi_level_percent": {"Y 4d": 34, "Al 3p": 28, "Pt 5d": 21, "Ge 4p": 5, "the rest": 11}, "states_at_the_fermi_level_per_eV_per_atom_of_its_element": {"Y 4d": 0.56, "Pt 5d": 0.17, "Al 3p": 0.3, "Ge 4s": 0.008, "Ge 4p": 0.17}}, "ground_state": {"method": "r²SCAN", "program": "our DFT code", "energy_above_hull_meV_per_atom": 55, "magnetic_order": "none"}, "notes_on_the_results": {"notes": ["Within 1.5 eV of the Fermi level the density of states, per eV and atom and averaged over about 0.1 eV, is highest (0.63) at −0.60 eV. It stays above half of that from −1.78 to −0.23 eV, which reaches beyond those 1.5 eV. Within 1.5 eV of the Fermi level it is lowest (0.28) at +1.30 eV."]}, "run_times": {"this_property": ["Our DFT code, r²SCAN single point with density of states (10 atoms, 324 k-points, 1,792-point k-mesh for the density of states): 26 s on 16 vCPUs (AMD EPYC)."]}}